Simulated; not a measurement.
{"formula": "Pb3Bi2Se6", "space_group": "R-3m", "property": "Bader charges", "method": {"name": "r²SCAN+rVV10, with Bader's analysis of the density", "program": "our DFT code", "known_error": "In our tests on over 100 crystals, our DFT code's and VASP's mean charges of an element differed by 0.01 e in the median, and by about 0.3 e at most, in perchlorates, where our DFT code's match a calculation with all the electrons."}, "notes": ["Sites are numbered by element in the order of the structure's list, and are given only where an element's atoms differ by 0.05 e or more.", "A Bader charge is not an oxidation state: in a salt it's usually smaller, and in an alloy it also counts how the atoms share the space.", "Our own script averages the atoms' charges, and gives any maximum of the density on a bond between two like atoms of a non-metal or metalloid to those atoms.", "The values leave out spin–orbit coupling.", "The remaining notes are on the crystal's structure and ground state.", "The ground state's two gaps alone don't show whether spin–orbit coupling has inverted the bands.", "Without spin–orbit coupling, the gap in r²SCAN+rVV10 of a compound of Pb, Bi or Po can be far wider than the real one, as it is in PbTe and Bi₂Te₃.", "With spin–orbit coupling a gap in r²SCAN+rVV10 is usually too narrow, unless the bands are inverted, so it needn't be nearer the real one than the gap without."], "values": {"mean_charges_e": {"Pb": 0.94, "Bi": 1.11, "Se": -0.84}, "charges_of_unlike_sites_e": {"Se1": -0.92, "Se2": -0.66, "Se3": -0.94}, "mean_basin_volumes_Å3": {"Pb": 25.3, "Bi": 24.8, "Se": 32.1}}, "structure": {"cell": {"a": 4.243, "c": 61.252}, "sites": [["Pb", "3a", 0, 0, 0], ["Pb", "6c", 0, 0, 0.2737], ["Bi", "6c", 0, 0, 0.4535], ["Se", "6c", 0, 0, 0.0891], ["Se", "6c", 0, 0, 0.1889], ["Se", "6c", 0, 0, 0.363]], "relaxed_in": "r²SCAN+rVV10", "starting_structure": "a calculated one, made by putting other elements into a structure from the Materials Project or the Crystallography Open Database and relaxing it with the learned potential PET-OMat"}, "ground_state": {"method": "r²SCAN+rVV10", "program": "our DFT code", "energy_above_hull_meV_per_atom": 4, "magnetic_order": "none"}, "run_times": {"this_property": ["Our DFT code, r²SCAN+rVV10 single point with Bader charges (11 atoms, 169 k-points): 48 s on 4 vCPUs (Intel Xeon)."]}}